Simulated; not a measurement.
{"formula": "CdV2O6", "space_group": "C2/m", "property": "refractive index and optical absorption", "method": {"name": "r²SCAN by independent particles, moved to HSE06's gap, without excitons, local fields, phonons or spin–orbit coupling", "program": "dft", "known_error": "In our tests on 54 crystals with direct gaps over 1.2 eV, it missed the refractive index measured below the gap by 3% on average, while Abbe numbers were about a quarter too high, and absorption near the edge was often only half the measured."}, "notes": ["The onsets share the error of HSE06's gap. In our tests on 25 oxides of early transition metals to which it gave 2 to 4 eV, HSE06 missed the measured gap, mostly an edge of absorption, by 0.4 eV on average, and was usually too wide.", "Coordinates of k are in the reciprocal axes of the conventional cell.", "The remaining notes are on the crystal's structure and ground state.", "In our tests on thirteen oxides of pentavalent V, the gap in r²SCAN was from 13% narrower than the measured one to 30% wider, and more often wider."], "values": {"refractive_index_at_long_wavelengths": 2.31, "electronic_permittivity": 5.33, "refractive_index_at_589_nm": 2.42, "refractive_index_at_589_nm_by_polarisation": {"at 9° from c": 2.29, "along b": 2.4, "nearly perpendicular to the bc plane": 2.56}, "birefringence_at_long_wavelengths": 0.233, "birefringence_at_589_nm": 0.271, "abbe_number": 16, "onset_of_direct_absorption_at_1_per_μm_eV": 3.77, "onset_above_band_gap_eV": 0.08, "onset_of_direct_absorption_at_10_per_μm_eV": 4.21, "direct_absorption_at_589_nm_per_μm": 0, "efficiency_of_an_ideal_solar_cell_0.5_μm_thick_by_direct_absorption_percent": 0.3}, "structure": {"cell": {"a": 9.403, "b": 3.538, "c": 6.979, "beta": 112.48}, "sites": [["Cd", "2a", 0, 0, 0], ["V", "4i", 0.1863, 0, 0.6398], ["O", "4i", 0.0298, 0, 0.6976], ["O", "4i", 0.3051, 0, 0.4361], ["O", "4i", 0.3338, 0, 0.8706]], "relaxed_in": "r²SCAN", "starting_structure": "a measured one from the Crystallography Open Database"}, "ground_state": {"method": "r²SCAN", "program": "dft", "energy_above_hull_meV_per_atom": 0, "magnetic_order": "none"}, "notes_on_the_results": {"notes": ["Every transition is moved up by 1.13 eV, which makes the least direct gap 3.74 eV, as in HSE06. The band gap in HSE06 is 3.69 eV, and without phonons nothing is absorbed between the two.", "The transition across r²SCAN's least direct gap, at a point near k = (0.52, 0.38, −0.52), is weak: its Kane energy 2|p|²/m is 0.17 eV, as a mean over polarisations. No transition at that point up to 3.0 eV higher has a mean Kane energy of 1 eV.", "Some polarisation reaches 1 per μm at 3.74 eV, and at 4.02 eV all of them do, a spread of 0.28 eV. The first polarisation lies at 4° from a and the last along b, 90° apart.", "Up to 11 eV, the mean ε₂, smoothed, has peaks of 9.3 at 4.8 eV and 6.9 at 8.0 eV."]}, "run_times": {"this_property": ["HSE06 single point with band energies (9 atoms, 100 k-points, bands at 6 k-points): 12 s on 16 vCPUs (AMD EPYC).", "r²SCAN single point with independent-particle optics, 2 runs (9 atoms, 144 k-points): 10 s (1 k-point for the optics, 25 empty bands) and 6.6 min (35 empty bands) on 4 vCPUs (AMD EPYC).", "Together these used 30 vCPU-minutes."]}}